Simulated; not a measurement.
{"series": "Ions by the loss of Me from AlMe₃₋ₙ(OMe)ₙ, in the gas", "what_changes": "the number of Me ligands that OMe replaces, n", "about": "These values are gathered from the members' own records, and the series may have further members that aren't given here. A pair of members is compared in the methods that have both. The methods disagree on it if two put it in opposite orders, each by more than any stated margin, and it's otherwise too close to tell if one is within that margin. Signs are counted likewise. A percentage is null where the mean size is within the margin. Agreement between methods doesn't show that they're right.", "quantities": [{"quantity": "the threshold at 0 K of dissociative attachment, with the electron on what is lost, in eV", "methods_and_checks": ["A threshold is the least energy that an electron has to bring for the parts at rest, with no barrier or resonance calculated, and a negative one means that the step gives out energy. Single points in PySCF, in a triple-zeta basis with diffuse functions (quadruple zeta for CCSD(T)), on ωB97X-D3(BJ) structures, with a shared spin–orbit shift and, unless the value is vertical, zero-point energy. A member may never have been made. Each ion has the lowest form that any start reached. Other isomers weren't searched for, and may lie lower. Thresholds of attachment aren't checked against measurements."], "members": [{"member": "e⁻ + AlMe3 → AlMe2 + CH3⁻", "ωB97M-V": 3.58, "PBE0-D3(BJ)": 3.45, "r²SCAN-D4": 3.38, "B2GP-PLYP-D3(BJ)": 3.49, "CCSD(T)": 3.49}, {"member": "e⁻ + AlMe2(OMe) → AlMe(OMe) + CH3⁻", "ωB97M-V": 3.57, "PBE0-D3(BJ)": 3.44, "r²SCAN-D4": 3.37, "B2GP-PLYP-D3(BJ)": 3.48, "CCSD(T)": 3.47}, {"member": "e⁻ + AlMe(OMe)2 → Al(OMe)2 + CH3⁻", "ωB97M-V": 3.67, "PBE0-D3(BJ)": 3.53, "r²SCAN-D4": 3.44, "B2GP-PLYP-D3(BJ)": 3.56, "CCSD(T)": 3.55}], "agreement": {"margin": 0.05, "all methods": {"on_each_member's_sign": {"agree": 3, "disagree": 0}, "on_each_pair's_order": {"agree": 2, "disagree": 0, "too_close_to_tell": 1}}, "PBE0-D3(BJ) against ωB97M-V": {"on_each_member's_sign": {"agree": 3, "disagree": 0}, "on_each_pair's_order": {"agree": 2, "disagree": 0, "too_close_to_tell": 1}, "mean_difference": -0.133, "mean_absolute_difference_as_percent_of_the_mean_size": 3.7, "mean_absolute_difference_in_changes_between_members_as_percent_of_their_mean_size": 10.0}, "r²SCAN-D4 against ωB97M-V": {"on_each_member's_sign": {"agree": 3, "disagree": 0}, "on_each_pair's_order": {"agree": 2, "disagree": 0, "too_close_to_tell": 1}, "mean_difference": -0.21, "mean_absolute_difference_as_percent_of_the_mean_size": 5.8, "mean_absolute_difference_in_changes_between_members_as_percent_of_their_mean_size": 30.0}, "B2GP-PLYP-D3(BJ) against ωB97M-V": {"on_each_member's_sign": {"agree": 3, "disagree": 0}, "on_each_pair's_order": {"agree": 2, "disagree": 0, "too_close_to_tell": 1}, "mean_difference": -0.0967, "mean_absolute_difference_as_percent_of_the_mean_size": 2.7, "mean_absolute_difference_in_changes_between_members_as_percent_of_their_mean_size": 20.0}, "CCSD(T) against ωB97M-V": {"on_each_member's_sign": {"agree": 3, "disagree": 0}, "on_each_pair's_order": {"agree": 2, "disagree": 0, "too_close_to_tell": 1}, "mean_difference": -0.103, "mean_absolute_difference_as_percent_of_the_mean_size": 2.9, "mean_absolute_difference_in_changes_between_members_as_percent_of_their_mean_size": 30.0}}}, {"quantity": "the threshold at 0 K of dissociative ionisation, in eV", "methods_and_checks": ["A threshold is the least energy that an electron has to bring for the parts at rest, with no barrier or resonance calculated, and a negative one means that the step gives out energy. Single points in PySCF, in a triple-zeta basis with diffuse functions (quadruple zeta for CCSD(T)), on ωB97X-D3(BJ) structures, with a shared spin–orbit shift and, unless the value is vertical, zero-point energy. A member may never have been made. Each ion has the lowest form that any start reached. Other isomers weren't searched for, and may lie lower. The check that follows covers only the members that are marked as within it. On 16 measured thresholds of dissociative ionisation (of halomethanes, three hydrides and three carbonyls), ωB97M-V is off by a mean of 0.25 eV (2.1%), which passes the limit of 3% that was set beforehand, as do its trends."], "members": [{"member": "e⁻ + AlMe3 → AlMe2⁺ + CH3 + 2 e⁻", "ωB97M-V": 9.62, "PBE0-D3(BJ)": 9.58, "r²SCAN-D4": 9.51, "B2GP-PLYP-D3(BJ)": 9.55, "CCSD(T)": 9.71}, {"member": "e⁻ + AlMe2(OMe) → AlMe(OMe)⁺ + CH3 + 2 e⁻", "ωB97M-V": 9.87, "PBE0-D3(BJ)": 9.85, "r²SCAN-D4": 9.77, "B2GP-PLYP-D3(BJ)": 9.76, "CCSD(T)": 9.91}, {"member": "e⁻ + AlMe(OMe)2 → Al(OMe)2⁺ + CH3 + 2 e⁻", "ωB97M-V": 10.43, "PBE0-D3(BJ)": 10.41, "r²SCAN-D4": 10.3, "B2GP-PLYP-D3(BJ)": 10.26, "CCSD(T)": 10.4}], "agreement": {"margin": 0.05, "all methods": {"on_each_member's_sign": {"agree": 3, "disagree": 0}, "on_each_pair's_order": {"agree": 3, "disagree": 0}}, "PBE0-D3(BJ) against ωB97M-V": {"on_each_member's_sign": {"agree": 3, "disagree": 0}, "on_each_pair's_order": {"agree": 3, "disagree": 0}, "mean_difference": -0.0267, "mean_absolute_difference_as_percent_of_the_mean_size": 0.3, "mean_absolute_difference_in_changes_between_members_as_percent_of_their_mean_size": 2.5}, "r²SCAN-D4 against ωB97M-V": {"on_each_member's_sign": {"agree": 3, "disagree": 0}, "on_each_pair's_order": {"agree": 3, "disagree": 0}, "mean_difference": -0.113, "mean_absolute_difference_as_percent_of_the_mean_size": 1.1, "mean_absolute_difference_in_changes_between_members_as_percent_of_their_mean_size": 3.7}, "B2GP-PLYP-D3(BJ) against ωB97M-V": {"on_each_member's_sign": {"agree": 3, "disagree": 0}, "on_each_pair's_order": {"agree": 3, "disagree": 0}, "mean_difference": -0.117, "mean_absolute_difference_as_percent_of_the_mean_size": 1.2, "mean_absolute_difference_in_changes_between_members_as_percent_of_their_mean_size": 12.3}, "CCSD(T) against ωB97M-V": {"on_each_member's_sign": {"agree": 3, "disagree": 0}, "on_each_pair's_order": {"agree": 3, "disagree": 0}, "mean_difference": 0.0333, "mean_absolute_difference_as_percent_of_the_mean_size": 0.5, "mean_absolute_difference_in_changes_between_members_as_percent_of_their_mean_size": 14.8}}}, {"quantity": "the threshold at 0 K of dissociative attachment, with the electron on what remains, in eV", "methods_and_checks": ["A threshold is the least energy that an electron has to bring for the parts at rest, with no barrier or resonance calculated, and a negative one means that the step gives out energy. Single points in PySCF, in a triple-zeta basis with diffuse functions (quadruple zeta for CCSD(T)), on ωB97X-D3(BJ) structures, with a shared spin–orbit shift and, unless the value is vertical, zero-point energy. A member may never have been made. Each ion has the lowest form that any start reached. Other isomers weren't searched for, and may lie lower. Thresholds of attachment aren't checked against measurements."], "members": [{"member": "e⁻ + AlMe3 → AlMe2⁻ + CH3", "ωB97M-V": 2.7, "PBE0-D3(BJ)": 2.61, "r²SCAN-D4": 2.53, "B2GP-PLYP-D3(BJ)": 2.64, "CCSD(T)": 2.55}, {"member": "e⁻ + AlMe2(OMe) → AlMe(OMe)⁻ + CH3", "ωB97M-V": 2.47, "PBE0-D3(BJ)": 2.37, "r²SCAN-D4": 2.3, "B2GP-PLYP-D3(BJ)": 2.43, "CCSD(T)": 2.36}, {"member": "e⁻ + AlMe(OMe)2 → Al(OMe)2⁻ + CH3", "ωB97M-V": 2.13, "PBE0-D3(BJ)": 2.05, "r²SCAN-D4": 1.99, "B2GP-PLYP-D3(BJ)": 2.14, "CCSD(T)": 2.08}], "agreement": {"margin": 0.05, "all methods": {"on_each_member's_sign": {"agree": 3, "disagree": 0}, "on_each_pair's_order": {"agree": 3, "disagree": 0}}, "PBE0-D3(BJ) against ωB97M-V": {"on_each_member's_sign": {"agree": 3, "disagree": 0}, "on_each_pair's_order": {"agree": 3, "disagree": 0}, "mean_difference": -0.09, "mean_absolute_difference_as_percent_of_the_mean_size": 3.7, "mean_absolute_difference_in_changes_between_members_as_percent_of_their_mean_size": 3.5}, "r²SCAN-D4 against ωB97M-V": {"on_each_member's_sign": {"agree": 3, "disagree": 0}, "on_each_pair's_order": {"agree": 3, "disagree": 0}, "mean_difference": -0.16, "mean_absolute_difference_as_percent_of_the_mean_size": 6.6, "mean_absolute_difference_in_changes_between_members_as_percent_of_their_mean_size": 5.3}, "B2GP-PLYP-D3(BJ) against ωB97M-V": {"on_each_member's_sign": {"agree": 3, "disagree": 0}, "on_each_pair's_order": {"agree": 3, "disagree": 0}, "mean_difference": -0.03, "mean_absolute_difference_as_percent_of_the_mean_size": 1.5, "mean_absolute_difference_in_changes_between_members_as_percent_of_their_mean_size": 12.3}, "CCSD(T) against ωB97M-V": {"on_each_member's_sign": {"agree": 3, "disagree": 0}, "on_each_pair's_order": {"agree": 3, "disagree": 0}, "mean_difference": -0.103, "mean_absolute_difference_as_percent_of_the_mean_size": 4.2, "mean_absolute_difference_in_changes_between_members_as_percent_of_their_mean_size": 17.5}}}]}